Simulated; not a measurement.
{"formula": "Sc2PdGa", "space_group": "P4/mmm", "property": "electric field gradients and quadrupole couplings", "method": {"name": "r²SCAN", "program": "our DFT code", "known_error": "In our tests on 74 crystals, 83 quadrupole couplings of various elements lay typically 10% from the measured ones, and within 25% four times in five, though small ones can be far off."}, "notes": ["The gradients are for atoms at rest. Vzz is the tensor's principal value of largest size. A coupling is the size of eQVzz/h, for the isotope's tabulated quadrupole moment Q (Stone, IAEA, INDC(NDS)-0833, 2021).", "The gradient at Pd is what is left of large parts that cancel. In our repeats of gradients over 0.3 × 10²¹ V/m² that passed our other checks, our DFT code's and VASP's sizes differed by over a quarter at 3 of 36 sites of Pd and 12 of 55 of Pt."], "caution": "Some of these results are doubtful; see the notes after them.", "structure": {"cell": {"a": 4.673, "c": 3.355}, "sites": [["Sc", "2e", 0, 0.5, 0.5], ["Pd", "1a", 0, 0, 0], ["Ga", "1c", 0.5, 0.5, 0]], "relaxed_in": "r²SCAN", "starting_structure": "a calculated one from the Alexandria database"}, "values": {"sites": {"Sc": {"Vzz_1e21_V_per_m2": -1.31, "asymmetry": 0.9, "isotope": "45Sc", "quadrupole_coupling_size_MHz": 6.98, "highest_NQR_line_MHz": 1.36}, "Pd": {"Vzz_1e21_V_per_m2": 2.59, "asymmetry": 0.0, "isotope": "105Pd", "quadrupole_coupling_size_MHz": 41.4, "highest_NQR_line_MHz": 12.4}, "Ga": {"Vzz_1e21_V_per_m2": 0.56, "asymmetry": 0.0, "Vzz_axis": "along c", "isotope": "69Ga", "quadrupole_coupling_size_MHz": 2.33, "highest_NQR_line_MHz": 1.16}}}, "ground_state": {"method": "r²SCAN", "program": "our DFT code", "energy_above_hull_meV_per_atom": 3, "magnetic_order": "none"}, "notes_on_the_results": {"notes": ["At Ga, a coarser mesh of k-points changes the gradient by 6%.", "By Löwdin's projections, Ga's p orbital along the axis of Vzz holds 0.84 electrons, and the two across it 0.97 each on average. These counts move charge from anions to cations, so they compare only between sites with like neighbours, and to about 0.03 electron. In our tests an imbalance of under 0.2 electron followed the gradient poorly.", "At Sc and Pd, a coarser mesh of k-points may change the gradient by up to a quarter, or by 0.04 × 10²¹ V/m² where it is small.", "Where the asymmetry is near 1, Vzz's sign and axis say little."]}, "run_times": {"this_property": ["Our DFT code, r²SCAN single point with electric field gradients (4 atoms, 13,294 k-points): 9 s on 16 vCPUs (AMD EPYC).", "Our DFT code, r²SCAN single point with electric field gradients (4 atoms, 5,400 k-points): 27 s on 4 vCPUs (Intel Xeon).", "Our DFT code, r²SCAN single point (4 atoms, 2,744 k-points): 36 s on 4 vCPUs (Intel Xeon).", "Together these used 6.6 vCPU-minutes."]}}